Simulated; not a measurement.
{"formula": "BaIn2UBr8", "space_group": "P2/m", "property": "refractive index and optical absorption", "method": {"name": "r²SCAN+U by independent particles, moved to HSE06's gap, without excitons, local fields, phonons or spin–orbit coupling", "program": "dft", "known_error": "We have no test on magnets, and in our tests on 54 other crystals with direct gaps over 1.2 eV, it missed the refractive index measured below the gap by 3% on average."}, "notes": ["In a magnet one shift for all transitions is crude, and those within an ion's own shell, which colour many such crystals, are missing. With uranium, spin–orbit coupling could lower the edge by anything from almost nothing to about 1.2 eV, and no value from this spectrum is corrected for that. If p, d or f levels of uranium form a band edge, spin–orbit coupling mixes them, which can brighten a weak or forbidden transition, though not one that parity forbids, and can shrink the spread between polarisations. r²SCAN+U misplaces the f levels of uranium, so the transitions from or to them are unreliable.", "Spin–orbit coupling, which is left out, splits a partly filled f shell, and may change the gap and this spectrum markedly.", "The onsets share the error of HSE06's gap. We have no test on such magnets, and in our tests on four magnetic dioxides of actinides HSE06 missed the measured gap by 0.3 eV on average.", "Coordinates of k are in the reciprocal axes of the conventional cell.", "The remaining notes are on the crystal's structure and ground state.", "The ground state's moments on uranium are the spins alone, without the orbital moments that spin–orbit coupling brings. The real moments on uranium, and their order, may be quite different, or they may vanish.", "In our tests on UO₂, CeO₂ and CeF₃, the gap in r²SCAN+U was about 1 to 3 eV too narrow (against the measured gaps in Chen and Kaltsoyannis, J. Phys. Chem. C 126, 11426, 2022; Lukens et al., Chemical Science, 2023; and Itoh et al., Journal of Luminescence, 2009).", "r²SCAN+U can choose the wrong magnetic order, or give one to a crystal that really has none."], "caution": "The crystal's structure or ground state is in some doubt; see the notes after the results.", "structure": {"cell": {"a": 7.703, "b": 9.347, "c": 6.856, "beta": 94.26}, "sites": [["Ba", "1a", 0, 0, 0], ["In", "2l", 0.5, 0.2452, 0.5], ["U", "1b", 0, 0.5, 0], ["Br", "2m", 0.2498, 0, 0.3948], ["Br", "2n", 0.1907, 0.5, 0.3503], ["Br", "4o", 0.2245, 0.2809, 0.8784]], "relaxed_in": "r²SCAN+U (U = 1 eV on uranium)", "starting_structure": "a calculated one from the Alexandria database"}, "values": {"refractive_index_at_long_wavelengths": 1.89, "electronic_permittivity": 3.58, "refractive_index_at_589_nm": 2.0, "refractive_index_at_589_nm_by_polarisation": {"at 32° from c": 1.93, "along b": 1.97, "at 36° from a": 2.11}, "birefringence_at_long_wavelengths": 0.102, "birefringence_at_589_nm": 0.177, "abbe_number": null, "onset_of_direct_absorption_at_1_per_μm_eV": 2.32, "onset_above_band_gap_eV": 0.17, "onset_of_direct_absorption_at_10_per_μm_eV": 4.53, "direct_absorption_at_589_nm_per_μm": 0, "efficiency_of_an_ideal_solar_cell_0.5_μm_thick_by_direct_absorption_percent": 14.3}, "ground_state": {"method": "r²SCAN+U", "program": "dft", "energy_above_hull_meV_per_atom": 93, "magnetic_order": "ferromagnetic", "kind_of_order_is_decided_in_this_method": false}, "notes_on_the_results": {"notes": ["Every transition is moved up by 1.02 eV, which makes the least direct gap 2.17 eV, as in HSE06. The band gap in HSE06 is 2.15 eV, and without a phonon or the flip of a spin nothing is absorbed between the two.", "The transition across r²SCAN+U's least direct gap, at the zone-boundary point k = (0.5, 0.5, 0), is forbidden or nearly so: its Kane energy 2|p|²/m is under 0.01 eV. No transition at that point up to 3.0 eV higher has a mean Kane energy of 1 eV.", "Some polarisation reaches 1 per μm at 2.27 eV, and at 2.39 eV all of them do, a spread of 0.11 eV. The first polarisation lies at 36° from a and the last along b, 90° apart.", "Up to 9 eV, the mean ε₂, smoothed by 0.1 eV, has peaks of 0.54 at 2.5 eV, 0.74 at 3.7 eV and 5.3 at 6.7 eV.", "The mean index rises by 0.0016 from 656 to 486 nm, for an Abbe number of 643.6, which doesn't count, since the crystal absorbs at or near those wavelengths.", "Sunlight (AM1.5G) offers 11.6 mA/cm² above the band gap of 2.15 eV, of which a film 500 nm thick on a mirror, with no reflection at its front, absorbs 8.4. With only the radiative loss of a perfect absorber with that gap, a film's efficiency would be 14.3%.", "The remaining notes are on the crystal's structure and ground state.", "The magnetic order is undecided, since the lowest states are too close to rank with confidence."]}, "run_times": {"this_property": ["HSE06 single point with band energies (12 atoms, 20 k-points, bands at 6 k-points, spin-polarised): 7.9 min on 16 vCPUs (Intel Xeon).", "HSE06 single point with band energies (12 atoms, 20 k-points, bands at 6 k-points, spin-polarised): 19 min on 32 vCPUs (Intel Xeon).", "PBEsol+U single point, 2 runs (12 atoms, 6 k-points, spin-polarised): 19 s to 1.9 min each on 4 vCPUs (Intel Xeon).", "PBEsol+U search for the lowest filling of the orbitals (12 atoms, 6 k-points, spin-polarised, light settings): 4.3 min on 4 vCPUs (Intel Xeon).", "r²SCAN+U single point with independent-particle optics, 2 runs (12 atoms, 90 k-points, spin-polarised): 73 s (1 k-point for the optics, 39 empty bands) and 7.5 min (99 empty bands, k·p interpolation between the k-points) on 16 vCPUs (Intel Xeon).", "Together these used 15 vCPU-hours."]}}